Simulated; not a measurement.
{"formula": "Cr2Mo3O12", "space_group": "Pbcn", "property": "relaxed structure and formation energy", "method": {"name": "r²SCAN+U (U = 1 eV on Cr and 2.7 eV on Mo)", "program": "dft", "known_error": "On oxides and halides with a U in our tests, it missed measured formation enthalpies by 0.03 eV per atom and volumes by 1% on average. Its competing phases and elements may have used any of our builds. Put on one zero, their energies agreed within 0.13 meV per atom in nine of ten, but about one magnetic run in fifty ended in another state."}, "notes": ["A learned potential took the relaxation's first steps, and DFT finished it. No distortion of lower symmetry was looked for, except any that an order of spins or orbitals brings, so the crystal may be unstable against one.", "The hull is built from a list of measured and predicted phases of these elements, in the same method. Most of those were relaxed by a learned potential and then loosely by DFT, which in a few left the potential's cell as it was.", "The energies of the metals with a U, and of O₂, F₂ and Cl₂, each have a shift that is fitted to measured formation enthalpies.", "A label such as Mo1 counts that element's sites, in the structure's order.", "The formation energy is relative to Cr's fitted energy, Mo's fitted energy and O₂'s fitted energy.", "Our list of phases has no other structure of this formula, so none was compared.", "In our tests on oxides, the gap in r²SCAN with a U missed measured ones by 0.5 eV on average, and was about as often too wide as too narrow.", "r²SCAN+U can choose the wrong magnetic order, or give one to a crystal that really has none."], "structure": {"cell": {"a": 12.721, "b": 9.224, "c": 9.3}, "sites": [["Cr", "8d", 0.1192, 0.2501, 0.0367], ["Mo", "4c", 0, 0.5233, 0.25], ["Mo", "8d", 0.1457, 0.1, 0.3779], ["O", "8d", 0.0223, 0.1759, 0.4192], ["O", "8d", 0.0604, 0.3688, 0.8822], ["O", "8d", 0.0969, 0.4112, 0.1719], ["O", "8d", 0.1412, 0.0895, 0.9032], ["O", "8d", 0.1755, 0.1331, 0.1953], ["O", "8d", 0.2411, 0.1771, 0.4917]], "relaxed_in": "r²SCAN+U (U = 1 eV on Cr and 2.7 eV on Mo)", "before_relaxation": {"source": "a calculated one from the Materials Project", "space_group": "Pbcn", "cell": {"a": 12.694, "b": 9.203, "c": 9.274}, "sites": [["Cr", "8d", 0.1196, 0.25, 0.0364], ["Mo", "4c", 0, 0.5238, 0.25], ["Mo", "8d", 0.1455, 0.1004, 0.3786], ["O", "8d", 0.0219, 0.1756, 0.4202], ["O", "8d", 0.0616, 0.3681, 0.8813], ["O", "8d", 0.0965, 0.4115, 0.1707], ["O", "8d", 0.142, 0.0894, 0.9035], ["O", "8d", 0.1756, 0.1337, 0.1957], ["O", "8d", 0.2406, 0.1776, 0.4932]]}}, "values": {"formation_energy_eV_per_atom": -2.062, "energy_above_hull_meV_per_atom": 0, "band_gap_eV": 2.93, "gap_is_direct": false, "least_direct_gap_eV": 2.96, "density_g_per_cm3": 3.55, "volume_Å3_per_atom": 16.05, "magnetic_order": "antiferromagnetic", "kind_of_order_is_decided_in_this_method": true, "net_moment_μB_per_formula_unit": 0.0, "dimensions_of_bonding": 3, "is_polar": false, "nearest_neighbours_Å": {"Mo–O": 1.76, "Cr–O": 1.95}, "neighbours": {"Cr": "6 O (2 at 1.95, 2 at 1.96 and 2 at 1.97 Å) [CrO₆ octahedron]", "Mo1 and Mo2": "4 O at 1.76 to 1.77 Å [MoO₄ tetrahedron]", "O1, O2, O3, O4, O5 and O6": "1 Mo at 1.76 to 1.77 Å and 1 Cr at 1.95 to 1.97 Å (Mo–O–Cr 138 to 177°)"}, "shortest_distances_of_other_pairs_Å": {"Cr–Mo": 3.48}, "lowest_mixture_of_other_formulas": [{"formula": "Cr2MoO6", "space_group": "P4_2/mnm", "share_of_atoms": 0.529, "formation_energy_eV_per_atom": -2.166, "structure_is_by_analogy": true}, {"formula": "MoO3", "space_group": "P2_1/c", "share_of_atoms": 0.471, "formation_energy_eV_per_atom": -1.901, "structure_is_from": "the Materials Project"}], "energy_above_that_mixture_meV_per_atom": -21}, "notes_on_the_results": {"notes": ["Through its 6 O, Cr shares corners with 6 Mo. Through its 4 O, each Mo shares corners with 4 Cr.", "The MoO₃ in the mixture lies 29 meV per atom below a measured form, which is in space group Pnma (COD 9014987).", "The relaxed crystal is itself among the listed phases, one from the Materials Project, and the Materials Project or the COD lists a sample in its space group.", "Occupations of the d shells' natural orbitals, out of 1 for each spin, with U = 1 eV on Cr and 2.7 eV on Mo: Cr, majority 0.96 × 3, 0.29, 0.28 and minority 0.23 × 2, 0.09 × 3; Mo1, 0.42, 0.41, 0.39, 0.38, 0.37 in both spins; Mo2, 0.42, 0.40 × 2, 0.38, 0.37 in both spins.", "The band gap is indirect, from Γ to the zone-boundary point k = (0.5, 0.5, 0.5). The least direct gap lies at a point near k = (0.44, 0.5, 0.33). Here k is in the reciprocal axes of the conventional cell."]}, "run_times": {"relaxation_and_ground_state": ["The learned potential PET-OMat, first guess at the structure, which DFT may not use (68 atoms): 9 s on 4 vCPUs (Intel Xeon).", "r²SCAN+U single point, 17 runs (68 atoms, 8 k-points): from 43 s to 2.1 min (both of those: spin-polarised, light settings) on 4 vCPUs, summing to 25 min.", "r²SCAN+U single point, 16 runs (spin-polarised): from 17 s (68 atoms, 8 k-points, light settings) to 2.0 min (68 atoms, 36 k-points) on 16 vCPUs, summing to 9.9 min.", "r²SCAN+U single point, 2 runs (68 atoms, spin-polarised): 4 s (8 k-points, light settings) and 5 s (36 k-points) on one H100 GPU.", "r²SCAN+U relaxation (68 atoms, 8 k-points, spin-polarised, 6 steps): 2.3 min on 4 vCPUs (AMD EPYC).", "r²SCAN+U single point with band energies, 2 runs (68 atoms, 36 k-points, spin-polarised): 2.6 min (bands at 29 k-points) and 4.2 min (bands at 48 k-points) on 16 vCPUs (AMD EPYC).", "Together these used 6.3 vCPU-hours and 9 s of an H100."]}}